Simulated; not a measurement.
{"formula": "Y2CS", "space_group": "R-3m", "property": "elastic stiffness", "method": {"name": "r²SCAN, from the stresses under strains of about 1% with the atoms relaxed, at 0 K", "program": "dft", "known_error": "In our tests of r²SCAN on semiconductors and insulators without moments, the bulk modulus was typically 6% from the measured one (167 crystals), and the shear modulus 4%, mostly too high (57)."}, "notes": ["The constants are the independent ones, in Voigt's notation, with x along a and y in the plane of a and b.", "The first three moduli are a polycrystal's, as Hill's means of Reuss's and Voigt's bounds, and they give the sound speeds and the Debye temperature. The hydrostatic bulk modulus is a single crystal's, in the limit of zero pressure. The minimum conductivity is Cahill's estimate of what vibrations alone would carry in the same solid fully disordered, at high temperature, and isn't the crystal's.", "An elastically stable crystal can still have unstable vibrations."], "caution": "The crystal's structure or ground state is in some doubt; see the notes after the results.", "values": {"bulk_modulus_GPa": 110, "shear_modulus_GPa": 80.5, "young_modulus_GPa": 194, "poisson_ratio": 0.21, "elastically_stable": true, "elastic_constants_GPa": {"C11": 219, "C12": 58.2, "C13": 56.6, "C33": 210, "C44": 83.5, "C14": 12.7}, "density_g_per_cm3": 4.83, "hydrostatic_bulk_modulus_GPa": 110, "bulk_modulus_bounds_GPa": [110, 110], "shear_modulus_bounds_GPa": [79.7, 81.2], "universal_anisotropy_index": 0.1, "bulk_over_shear_modulus": 1.37, "young_moduli_along_x_y_z_GPa": [192, 192, 187], "linear_compressibilities_along_x_y_z_per_TPa": [2.96, 2.96, 3.17], "longitudinal_sound_speed_km_per_s": 6.7, "transverse_sound_speed_km_per_s": 4.08, "mean_sound_speed_km_per_s": 4.51, "debye_temperature_K": 502, "minimum_lattice_thermal_conductivity_W_per_m_K": 1.2}, "structure": {"cell": {"a": 3.72, "c": 19.074}, "sites": [["Y", "6c", 0, 0, 0.263], ["C", "3a", 0, 0, 0], ["S", "3b", 0, 0, 0.5]], "relaxed_in": "r²SCAN", "starting_structure": "a calculated one from the Alexandria database"}, "ground_state": {"method": "r²SCAN", "program": "dft", "energy_above_hull_meV_per_atom": 0, "magnetic_order": "none"}, "notes_on_the_results": {"notes": ["The remaining notes are on the crystal's structure and ground state.", "In r²SCAN, a gap as narrow as this crystal's is often half the real one, or less."]}, "run_times": {"this_property": ["r²SCAN relaxation in a fixed cell for the elastic constants, 4 runs (4 atoms, 20×20×20 k-mesh, 4 steps): 78 to 94 s each on 16 vCPUs (AMD EPYC), summing to 5.7 min."]}}